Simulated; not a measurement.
{"formula": "SrCaCu2O4", "space_group": "Amm2", "property": "refractive index and optical absorption", "method": {"name": "r²SCAN by independent particles, moved to HSE06's gap, without excitons, local fields, phonons or spin–orbit coupling", "program": "dft", "known_error": "We have no test on magnets, and in our tests on 54 other crystals with direct gaps over 1.2 eV, it missed the refractive index measured below the gap by 3% on average."}, "notes": ["The onsets share the error of HSE06's gap. In our tests on nine magnetic oxides of copper, HSE06's gap was always wider than the measured one, by 1.4 eV on average.", "The remaining notes are on the crystal's structure and ground state.", "r²SCAN can choose the wrong magnetic order, or give one to a crystal that really has none."], "caution": "Some of these results are doubtful; see the notes after them.", "structure": {"cell": {"a": 3.871, "b": 3.452, "c": 16.032}, "sites": [["Sr", "2a", 0, 0, 0], ["Ca", "2b", 0.5, 0, 0.3395], ["Cu", "2a", 0, 0, 0.7334], ["Cu", "2b", 0.5, 0, 0.6093], ["O", "2a", 0, 0, 0.6156], ["O", "2a", 0, 0, 0.8502], ["O", "2b", 0.5, 0, 0.4881], ["O", "2b", 0.5, 0, 0.7297]], "relaxed_in": "r²SCAN", "starting_structure": "a calculated one from the Materials Project"}, "values": {"refractive_index_at_long_wavelengths": 2.14, "electronic_permittivity": 4.69, "refractive_index_at_589_nm": 2.26, "refractive_index_at_589_nm_by_polarisation": {"along a": 2.89, "along b": 1.84, "along c": 2.06}, "birefringence_at_long_wavelengths": 0.792, "birefringence_at_589_nm": 1.052, "abbe_number": 11, "onset_of_direct_absorption_at_1_per_μm_eV": 3.4, "onset_above_band_gap_eV": 0.11, "onset_of_direct_absorption_at_10_per_μm_eV": 3.73, "direct_absorption_at_589_nm_per_μm": 0, "efficiency_of_an_ideal_solar_cell_0.5_μm_thick_by_direct_absorption_percent": 1.6}, "ground_state": {"method": "r²SCAN", "program": "dft", "energy_above_hull_meV_per_atom": 26, "magnetic_order": "antiferromagnetic"}, "notes_on_the_results": {"notes": ["Every transition is moved up by 2.34 eV, which makes the least direct gap 3.39 eV, as in HSE06. The band gap in HSE06 is 3.29 eV, and without phonons nothing is absorbed between the two.", "The transition across r²SCAN's least direct gap is weak: its Kane energy 2|p|²/m is 0.01 eV, as a mean over polarisations (0.03 along a, 0.00 along b and 0.00 along c). The first transition at that point whose mean Kane energy is 1 eV or more lies 0.37 eV higher.", "Some polarisation reaches 1 per μm at 3.39 eV, and at 4.51 eV all of them do, a spread of 1.12 eV. By axis, it is first reached at 3.39 eV along a, 4.51 eV along b and 3.41 eV along c.", "Up to 10 eV, the mean ε₂, smoothed by 0.1 eV, has peaks of 17 at 3.9 eV, 3.0 at 6.2 eV and 3.6 at 7.8 eV.", "The mean indices, the absorption, its onsets and the efficiency are from n and k averaged over the three principal polarisations, whose permittivities are the eigenvalues of the complex tensor. The electronic permittivity is the mean of those eigenvalues in the static limit, and so needn't be the mean index squared.", "The shift exceeds the gap that it corrects, so the strength of the absorption near the edge is uncertain. Where that absorption is strong, the index is uncertain too, even at long wavelengths. In a magnet one shift for all transitions is crude, and those within an ion's own shell, which colour many such crystals, are missing. Its magnetic order, with its orbitals, has less symmetry than the given structure, and so adds to any difference between polarisations. Domains, or warmth, would average that part out.", "The order of its spins splits polarisations that the given structure makes alike, so the spread of the onsets is unsure, and the birefringence may owe something to that order.", "The remaining notes are on the crystal's structure and ground state.", "Without a U, the gap in r²SCAN of a compound with moments on an open d shell can be several times too narrow."]}, "run_times": {"this_property": ["HSE06 single point with band energies (16 atoms, 36 k-points, bands at 10 k-points, spin-polarised): 44 s on 16 vCPUs (AMD EPYC 9R45).", "r²SCAN single point with independent-particle optics (16 atoms, 192 k-points, 48-point k-mesh for the optics, 149 bands, k·p interpolation between the k-points, spin-polarised): 42 s on 16 vCPUs (AMD EPYC).", "r²SCAN single point with independent-particle optics (16 atoms, 192 k-points, 1 k-point for the optics, 41 empty bands, spin-polarised): 1.8 min on 16 vCPUs (Intel Xeon).", "Together these used 52 vCPU-minutes."]}}